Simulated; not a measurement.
{"formula": "C2H7MnO8P", "space_group": "P2_1/c", "property": "orbital make-up of the electronic states", "method": {"name": "r²SCAN+U+rVV10 (U = 1.7 eV on Mn), with Löwdin's projections of the states", "program": "our DFT code", "known_error": "In our tests on eleven compounds of Cr to Ni, VASP's U, which acts on other orbitals than our DFT code's, gave the d states 1 to 9 points more of the valence edge, in one made the lowest empty state another band's, and moved the d states' centre up by up to 0.4 eV and the anion's p down by up to 0.6 in the five where those were compared, while another choice of orbitals often changes a share by 10 to 60% of itself."}, "notes": ["Our DFT code projects the states on free atoms' orbitals, made orthogonal by Löwdin's method, and our own script averages over energy, so counts and shares are approximate.", "A shell's centre is the mean energy of the middle 80% of its filled states, over all its element's atoms, and its marks are the means around their 10% and 90% points. Its count includes its share of the bonds, so a formally empty shell has one too.", "What a shell has below the lowest energy that is counted, as in the 2s bands of N, O and F, is left out, so its count can be short.", "Energies are from the valence-band top, and states are counted down to −12 eV. A shell may have gaps between its marks, so its centre is a mean and needn't be a level. Weight in a distant band can pull a mark far out, and the centre too.", "The U lowers the filled states of the shell that it acts on and raises the empty ones, so these figures depend on its size.", "The shares of the highest filled and the lowest empty state are means over any states that are degenerate with them. Those within 0.3 eV can differ, since a flatter band nearby can outweigh that state.", "The rest of the states lies in shells that aren't named, such as most elements' outer s, or in no orbital, as between the atoms. Most metals' empty p shells aren't projected on, so their neighbours' counts and shares take in part of that weight.", "The remaining notes are on the crystal's structure and ground state.", "In our tests on oxides, the gap in r²SCAN with a U missed measured ones by 0.5 eV on average, and was about as often too wide as too narrow.", "r²SCAN+U+rVV10 can choose the wrong magnetic order, or give one to a crystal that really has none."], "caution": "The crystal's structure or ground state is in some doubt; see the notes after the results.", "values": {"filled_shells": {"Mn 3d": {"electrons_per_atom": 5.2, "centre_eV": -1.93, "lower_mark_eV": -4.9, "upper_mark_eV": -0.2}, "H 1s": {"electrons_per_atom": 0.4, "centre_eV": -7.94, "lower_mark_eV": -9.8, "upper_mark_eV": -4.1}, "C 2p": {"electrons_per_atom": 2.2, "centre_eV": -6.53, "lower_mark_eV": -9.2, "upper_mark_eV": -2.2}, "P 3p": {"electrons_per_atom": 1.3, "centre_eV": -6.54, "lower_mark_eV": -9.1, "upper_mark_eV": -3.2}, "O 2p": {"electrons_per_atom": 4.9, "centre_eV": -4.64, "lower_mark_eV": -8.7, "upper_mark_eV": -2.0}}, "shares_within_0.3_eV_of_the_valence_band_top_percent": {"Mn 3d": 59, "O 2p": 33, "C 2p": 2, "P 3p": 1, "the rest": 5}, "shares_within_0.3_eV_of_the_conduction_band_bottom_percent": {"C 2p": 44, "O 2p": 33, "H 1s": 5, "Mn 3d": 4, "P 3p": 3, "the rest": 11}, "shares_of_the_highest_filled_state_percent": {"Mn 3d": 58, "O 2p": 35, "C 2p": 2, "P 3p": 1, "the rest": 5}, "shares_of_the_lowest_empty_state_percent": {"C 2p": 42, "O 2p": 30, "Mn 3d": 10, "H 1s": 4, "P 3p": 3, "the rest": 10}}, "structure": {"cell": {"a": 5.742, "b": 15.526, "c": 7.801, "beta": 108.91}, "sites": [["Mn", "4e", 0.237, 0.1347, 0.4855], ["H", "4e", 0.0256, 0.7256, 0.7605], ["H", "4e", 0.0472, 0.5714, 0.8225], ["H", "4e", 0.2199, 0.6301, 0.9748], ["H", "4e", 0.2195, 0.6936, 0.5007], ["H", "4e", 0.2742, 0.0708, 0.9955], ["H", "4e", 0.4596, 0.5213, 0.1512], ["H", "4e", 0.445, 0.5531, 0.7108], ["C", "4e", 0.1394, 0.5731, 0.3596], ["C", "4e", 0.2086, 0.6677, 0.3677], ["P", "4e", 0.4876, 0.1792, 0.1641], ["O", "4e", 0.0201, 0.0446, 0.2811], ["O", "4e", 0.0342, 0.7138, 0.2242], ["O", "4e", 0.0567, 0.6282, 0.8808], ["O", "4e", 0.258, 0.5284, 0.4933], ["O", "4e", 0.2869, 0.1363, 0.0005], ["O", "4e", 0.4351, 0.2264, 0.666], ["O", "4e", 0.4576, 0.0415, 0.6626], ["O", "4e", 0.4889, 0.6327, 0.1585]], "relaxed_in": "r²SCAN+U+rVV10 (U = 1.7 eV on Mn)", "starting_structure": "a measured one from the Crystallography Open Database"}, "ground_state": {"method": "r²SCAN+U+rVV10", "program": "our DFT code", "energy_above_hull_meV_per_atom": 94, "magnetic_order": "antiferromagnetic", "kind_of_order_is_decided_in_this_method": false}, "notes_on_the_results": {"notes": ["The remaining notes are on the crystal's structure and ground state.", "The magnetic order is undecided, since the lowest states are too close to rank with confidence."]}, "run_times": {"this_property": ["Our DFT code, r²SCAN+U+rVV10 single point with density of states (76 atoms, 60 k-points, 320-point k-mesh for the density of states, spin-polarised): 9.7 min on 16 vCPUs (AMD EPYC)."]}}